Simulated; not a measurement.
{"formula": "RhPd8Zn2", "space_group": "C2/m", "property": "plasma frequency and Fermi velocity", "method": {"name": "r²SCAN", "program": "The DFT code and BoltzTraP2 26.3.1", "known_error": "In our tests on 28 metals, its plasma frequencies missed the measured ones by 13% in the median and were mostly too high, most of all in the magnets Fe and FeSn, at 1.7 and 2.6 times the measured."}, "notes": ["BoltzTraP2 interpolated the bands from 15940 irreducible k-points. The sums over the Fermi surface are at 300 K, without spin–orbit coupling. The plasma frequency is Drude's, unscreened. All electrons are taken to have one mean free path λ, which isn't calculated. Correlations that make electrons heavier are left out.", "These are the figures of the magnetic order that is given, and can change much with that order."], "caution": "The crystal's structure or ground state is in some doubt; see the notes after the results.", "values": {"plasma_frequency_eV": 3.61, "rms_fermi_velocity_1e5_m_per_s": 2.68, "resistivity_times_mean_free_path_1e-16_ohm_m2": 12.9, "lowest_plasma_frequency_eV": 2.93, "highest_plasma_frequency_eV": 3.96, "resistivity_times_mean_free_path_along_best_axis_1e-16_ohm_m2": 11.6, "resistivity_times_mean_free_path_along_worst_axis_1e-16_ohm_m2": 16.3, "spin_polarisation_of_current_percent": 11}, "structure": {"cell": {"a": 14.002, "b": 3.871, "c": 6.105, "beta": 105}, "sites": [["Rh", "2a", 0, 0, 0], ["Pd", "4i", 0.0909, 0, 0.4468], ["Pd", "4i", 0.1807, 0, 0.9142], ["Pd", "4i", 0.273, 0, 0.3653], ["Pd", "4i", 0.4564, 0, 0.2635], ["Zn", "4i", 0.3628, 0, 0.8171]], "relaxed_in": "r²SCAN", "starting_structure": "a calculated one from the Alexandria database"}, "ground_state": {"method": "r²SCAN", "program": "dft", "energy_above_hull_meV_per_atom": 42, "magnetic_order": "ferromagnetic", "kind_of_order_is_decided_in_this_method": false}, "notes_on_the_results": {"notes": ["The plasma frequency is 3.96 eV at 23° from [101], 3.85 along b and 2.93 at 21° from [10−1], with a root mean square of 3.61.", "The resistivity times λ is 11.6 × 10⁻¹⁶ Ω m² at 28° from the normal to the ab plane, 11.8 along b and 16.3 at 7° from [10−1], with a harmonic mean of 12.9.", "The mean plasma frequency is 2.68 eV for the majority spin and 2.41 eV for the minority spin, which add in squares. In these sums the two spins have 0.46 and 0.54 states per eV and atom, with root-mean-square velocities of 2.94 and 2.45 × 10⁵ m/s. With one relaxation time, the current's spin polarisation is 11%, in favour of the majority spin.", "The remaining notes are on the crystal's structure and ground state.", "The magnetic order is undecided, since the lowest states are too close to rank with confidence. DFT often gives a metal weak moments that the real one lacks, so this one's may not be real.", "The ground state leaves out spin–orbit coupling, which is strong on Rh, and can change or remove the moments, and with them the order and any gap."]}, "run_times": {"this_property": ["r²SCAN single point with band energies, 71 runs (11 atoms, 640 k-points, spin-polarised): from 33 s (bands at 431 k-points) to 76 s (bands at 320 k-points) on 16 vCPUs, summing to 55 min.", "BoltzTraP2, band interpolation and Boltzmann transport, 4 runs (11 atoms, 17 bands): from 7 s (128 irreducible k-points) to 60 s (2,740 irreducible k-points) on 4 vCPUs (AMD EPYC), summing to 95 s.", "BoltzTraP2, band interpolation and Boltzmann transport, 2 runs (11 atoms, 17 bands): 3.0 min (7,352 irreducible k-points) and 16 min (15,940 irreducible k-points) on 32 vCPUs.", "Together these used 25 vCPU-hours."]}}